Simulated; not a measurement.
{"material": "amorphous Si₆₆N₃₄ at 2.445 g/cm³", "family": "covalent amorphous films", "design": {"base": "Si", "second": "N", "second_percent": 34, "third": null, "third_percent": 0, "fourth": null, "fourth_percent": 0, "packing": 92}, "nominal_atomic_percent": {"N": 34.0, "Si": 66.0}, "method": "One cell of this glass, which learned potentials quenched from the melt and DFT then relaxed. One cell's values scatter about the glass's. Springs hindered gas molecules from forming while it was hot, and where there is Si they also hinder any O from bonding to C or H. The density is an input. So fast a quench leaves far more dangling bonds than a real film has, and the composition may really crystallise or unmix. VASP then calculated the cells in r²SCAN+rVV10 at one k-point, without spin. A cell counts as relaxed if no force is over 0.15 eV/Å. A learned potential proposes how the ions follow a strain or a field, and directions in which it slides are pinned. That can leave one cell's modulus a fifth too high. The moduli are Voigt's averages, an upper bound. Neighbours are counted within 0.4 Å of the sum of their covalent radii but not across four-membered rings, and their means are over the atoms other than hydrogen. The mean bond length averages each kind of bond's median, and leaves out bonds to hydrogen. The formation energy is from the elements' crystals and molecules, whose runs had their own cutoff and k-meshes, with no correction. The electrons' responses are plain r²SCAN's. The spectrum is of independent electrons on a finer mesh, with the empty bands raised by HSE06's shift. The index is at 633 nm, from ε∞ in a finite field, with that spectrum's dispersion. A defect's absorption can pull a cell's index below √ε∞.", "check_against_measurements": {"summary": "Against measurements on deposited films, at their measured densities, this method's mean error, and its root-mean-square error in a change, were: Young's modulus 15% high and 31% (9 cases, and 4 with no value); index 31% high and 76% (10 cases, and 7 with no value); dielectric constant κ 4% low and 23% (13 cases, and 1 with no value). Over amorphous materials of all sorts, they were 1% high and 2% for 50 bond lengths, and 1% high and 13% for 53 coordination numbers. The index did no better than predicting no change. No formation energy or thermal conductivity was compared.", "properties": {"Young's modulus": {"bar": "missed, with an error in a change of 31%, against a bar of 22% and 143% for predicting no change", "least_change_taken_as_resolved": "37%"}, "dielectric constant κ": {"bar": "missed, with an error in a change of 23%, against a bar of 15% and 40% for predicting no change", "least_change_taken_as_resolved": "27%"}, "mean bond length": {"bar": "missed, with an error in a change of 2.7% among films, against a bar of 2% and 22% for predicting no change", "least_change_taken_as_resolved": "4%"}, "mean coordination number": {"bar": "missed, with an error in a change of 13% (15% among films), against a bar of 10% and 69% for predicting no change", "least_change_taken_as_resolved": "17%"}}, "failed": {"refractive index": "an error in a change of 76%, against a bar of 3.5% and 18% for predicting no change"}}, "atoms_in_the_cell": {"N": 34, "Si": 66}, "density_g_per_cm3": 2.445, "youngs_modulus_gpa": 156.105, "mean_coordination": 3.62, "mean_bond_length_angstrom": 2.03, "formation_energy_ev_per_atom": -0.447, "pressure_gpa": -3.335, "bulk_modulus_gpa": 92.109, "shear_modulus_gpa": 64.107, "hse06_gap_between_levels_at_gamma_ev": 1.066, "failures": ["It gave no response to a field. The electrons didn't reach self-consistency."], "structure_from_the_learned_potential": {"cubic_cell_side_angstrom": 11.653, "positions_angstrom": {"N": [[8.278, 6.638, 8.133], [2.129, 1.945, 0.489], [2.683, 10.235, 7.699], [5.505, 3.546, 7.972], [10.44, 6.348, 6.45], [4.982, 5.508, 5.738], [1.923, 7.595, 8.41], [5.393, 9.949, 8.159], [1.325, 3.592, 7.743], [0.319, 9.734, 9.269], [1.089, 5.139, 9.627], [9.321, 1.602, 9.012], [4.438, 0.899, 8.489], [0.424, 8.814, 6.619], [3.984, 3.696, 1.504], [11.066, 0.022, 11.001], [3.128, 3.049, 9.689], [6.0, 2.889, 10.222], [4.612, 10.399, 5.574], [0.209, 2.562, 10.046], [5.559, 3.828, 3.72], [2.09, 1.09, 6.679], [10.146, 4.407, 8.568], [3.592, 3.442, 6.025], [1.927, 0.474, 9.614], [4.029, 7.873, 6.595], [2.891, 4.855, 3.779], [1.593, 6.254, 5.921], [3.48, 5.44, 8.04], [9.568, 2.286, 11.641], [10.025, 8.992, 11.307], [10.855, 7.178, 9.177], [6.849, 3.691, 1.216], [1.006, 3.321, 5.054]], "Si": [[9.759, 9.997, 2.822], [6.333, 8.966, 9.252], [4.946, 9.748, 1.747], [9.944, 6.145, 8.127], [6.352, 9.413, 11.545], [0.89, 6.83, 9.582], [4.238, 4.345, 4.672], [1.24, 7.443, 0.09], [1.86, 2.019, 10.42], [0.891, 10.957, 10.363], [10.342, 3.477, 1.029], [7.046, 2.987, 4.154], [2.615, 4.625, 2.075], [4.149, 9.548, 7.023], [8.88, 3.161, 8.264], [8.099, 9.688, 6.303], [11.462, 6.133, 3.156], [3.874, 2.026, 1.034], [0.163, 9.994, 5.363], [10.485, 1.565, 10.379], [3.481, 10.729, 4.248], [5.915, 0.012, 8.087], [5.413, 7.174, 5.684], [2.779, 6.77, 7.168], [8.081, 0.324, 9.464], [4.509, 4.508, 7.042], [6.25, 2.384, 0.187], [1.354, 9.706, 0.686], [9.858, 1.533, 4.36], [1.013, 2.827, 1.672], [8.528, 9.805, 8.649], [8.358, 8.129, 2.713], [11.043, 5.959, 0.822], [8.703, 3.246, 5.824], [6.907, 6.515, 9.252], [2.415, 4.393, 8.839], [8.294, 3.857, 2.296], [0.151, 7.271, 5.837], [7.681, 7.264, 6.533], [4.592, 0.287, 2.597], [2.787, 0.294, 8.106], [10.45, 8.844, 9.604], [2.002, 2.816, 6.391], [7.132, 7.166, 11.513], [4.696, 2.496, 9.128], [5.492, 4.354, 2.057], [1.648, 0.181, 5.206], [8.206, 1.107, 0.235], [9.072, 5.65, 5.51], [1.398, 5.014, 4.649], [10.75, 10.326, 0.561], [1.347, 9.163, 8.016], [6.584, 0.711, 3.779], [3.066, 6.843, 1.377], [0.088, 3.885, 8.923], [9.732, 10.895, 5.082], [0.213, 8.474, 3.526], [9.313, 7.623, 0.56], [0.546, 1.997, 3.975], [6.754, 4.037, 9.097], [2.582, 8.976, 2.633], [5.986, 8.118, 3.246], [9.11, 5.978, 3.261], [8.564, 0.427, 2.568], [6.237, 11.126, 5.768], [5.461, 6.614, 1.501]]}}, "structure_relaxed_by_dft": {"cubic_cell_side_angstrom": 11.653, "positions_angstrom": {"N": [[8.279, 6.649, 8.12], [2.155, 1.969, 0.477], [2.699, 10.218, 7.721], [5.514, 3.507, 7.937], [10.467, 6.361, 6.46], [4.965, 5.504, 5.747], [1.927, 7.582, 8.415], [5.428, 9.942, 8.127], [1.325, 3.555, 7.747], [0.322, 9.729, 9.292], [1.094, 5.129, 9.613], [9.324, 1.596, 9.004], [4.429, 0.887, 8.495], [0.455, 8.825, 6.618], [3.986, 3.729, 1.508], [11.085, 0.011, 11.052], [3.121, 3.026, 9.674], [5.97, 2.953, 10.22], [4.606, 10.401, 5.567], [0.203, 2.545, 10.052], [5.554, 3.893, 3.706], [2.077, 1.052, 6.674], [10.147, 4.404, 8.571], [3.573, 3.434, 6.013], [1.924, 0.45, 9.629], [4.04, 7.863, 6.609], [2.875, 4.872, 3.779], [1.619, 6.172, 5.991], [3.505, 5.414, 8.06], [9.55, 2.291, 11.624], [10.023, 8.994, 11.331], [10.857, 7.179, 9.196], [6.846, 3.728, 1.22], [0.999, 3.3, 5.053]], "Si": [[9.529, 10.187, 2.769], [6.313, 8.925, 9.233], [5.017, 9.788, 1.78], [9.949, 6.149, 8.134], [6.28, 9.393, 11.516], [0.896, 6.824, 9.594], [4.218, 4.355, 4.663], [1.245, 7.427, 0.088], [1.858, 2.005, 10.411], [0.914, 10.922, 10.417], [10.341, 3.493, 0.975], [7.027, 3.045, 4.166], [2.613, 4.663, 2.065], [4.152, 9.543, 7.02], [8.886, 3.162, 8.252], [8.088, 9.683, 6.282], [11.458, 6.086, 3.116], [3.891, 2.059, 1.042], [0.138, 9.955, 5.324], [10.487, 1.537, 10.391], [3.491, 10.728, 4.232], [5.916, 0.026, 8.059], [5.425, 7.161, 5.716], [2.796, 6.744, 7.187], [8.08, 0.337, 9.44], [4.507, 4.479, 7.035], [6.239, 2.43, 0.173], [1.341, 9.662, 0.751], [9.819, 1.531, 4.325], [1.028, 2.841, 1.642], [8.524, 9.794, 8.66], [8.403, 8.144, 2.701], [11.044, 5.957, 0.798], [8.708, 3.28, 5.81], [6.913, 6.511, 9.249], [2.417, 4.373, 8.831], [8.305, 3.903, 2.297], [0.224, 7.252, 5.863], [7.695, 7.265, 6.51], [4.573, 0.313, 2.575], [2.78, 0.273, 8.115], [10.451, 8.847, 9.62], [1.989, 2.783, 6.386], [7.136, 7.16, 11.504], [4.691, 2.492, 9.123], [5.485, 4.414, 2.044], [1.634, 0.149, 5.191], [8.159, 1.161, 0.222], [9.104, 5.662, 5.516], [1.391, 4.992, 4.67], [10.751, 10.315, 0.627], [1.354, 9.157, 8.031], [6.504, 0.802, 3.809], [3.106, 6.878, 1.354], [0.086, 3.87, 8.926], [9.73, 10.855, 5.026], [0.429, 8.273, 3.665], [9.304, 7.614, 0.562], [0.556, 1.983, 3.952], [6.742, 4.038, 9.061], [2.603, 8.912, 2.689], [6.047, 8.132, 3.251], [9.127, 6.004, 3.295], [8.401, 0.518, 2.525], [6.237, 11.125, 5.753], [5.478, 6.655, 1.49]]}}, "run_times": ["melt and quenches on learned NEPs in LAMMPS, and an anneal on PET-MAD-S 1.6, 6 runs (100 atoms): 4,116 to 6,666 s each on 4 vCPUs (AMD EPYC).", "r²SCAN+rVV10 relaxation in VASP, 6 runs (100 atoms): 488 to 1,319 s each on 16 vCPUs (AMD EPYC, Intel Xeon).", "r²SCAN response to a field in VASP, with no result, 2 runs: 90 to 6,215 s each on 16 vCPUs (AMD EPYC, Intel Xeon).", "r²SCAN+rVV10 elastic constants in VASP, 6 runs (100 atoms): 1,020 to 1,833 s each on 16 vCPUs (AMD EPYC, Intel Xeon).", "HSE06 levels in VASP, 4 runs (100 atoms): 106 to 225 s each on 16 vCPUs (AMD EPYC, Intel Xeon).", "r²SCAN optical spectrum in VASP, 4 runs (100 atoms): 484 to 1,356 s each on 16 vCPUs (AMD EPYC, Intel Xeon).", "r²SCAN response to a field in VASP, 2 runs (100 atoms): 1,411 to 1,719 s each on 16 vCPUs (AMD EPYC, Intel Xeon).", "r²SCAN+rVV10 force constants in VASP, 2 runs (100 atoms): 557 to 748 s each on 16 vCPUs (AMD EPYC)."]}